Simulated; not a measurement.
{"formula": "NiMnO2F2", "space_group": "P2/c", "property": "lattice thermal conductivity", "of": {"temperature_K": 300}, "method": {"name": "the phonons' Boltzmann equation with three-phonon, four-phonon and isotope scattering but none by spins, and wave-like tunnelling between branches, on forces from r²SCAN+U", "program": "The DFT code, phono3py 4.13 and FourPhonon 1.3, with our own scripts for the force constants", "known_error": "In our test of r²SCAN near 300 K on 44 crystals that are bonded in three dimensions, it lay typically 13% above single crystals' measured values and 50% above polycrystals', and one in ten was off by a factor of 2. None of those was a metal or a magnet, or held hydrogen."}, "notes": ["The conductivity is a mean over directions, for the perfect lattice as it is at 0 K, whether or not that survives to this temperature.", "The force constants were fitted to the forces in 58 randomly displaced supercells, with Born charges found by perturbation theory with PBEsol+U, on the crystal as relaxed in that, with a U of 3.9 eV on Mn and 6.2 eV on Ni.", "The forces are those of the antiferromagnetic state that was calculated, at 0 K. Heat that the spins carry is left out, and so is their scattering of phonons. That scattering would lower the lattice's part, above all where the spins are disordered. In our test at 300 K, MnF₂, MnO and MnTe, and NiO and Fe₂O₃ with a U, came out at 0.7 to 1.4 times their measured conductivities, but Cr₂O₃ at 3.4 times.", "The strongest bonds set the cubic forces' share, which says little of a loosely held atom.", "The carriers' medians are weighted by the heat that each mode carries, and that of the free path needn't be the product of the other two. These medians follow whichever modes still carry the heat, so more scattering can raise them.", "Branches are counted from the lowest at each wavevector.", "The phonons' mesh has 729 wavevectors, and a listed mode's share of the heat is that of all its equivalent wavevectors together. The modes nearest Γ also stand for the longer waves that the mesh misses, so their shares, and those of the lowest frequencies, depend on the mesh.", "Tunnelling between branches is in the conductivity, and is left out of the shares of the heat and of the medians.", "The grains' walls are taken to scatter every phonon. The values by axis within one grain include tunnelling.", "The crystal is taken as perfectly ordered, and any mixing of its elements on one kind of site, as in a solid solution, would usually lower the conductivity, and greatly if their masses differ widely.", "The heat capacity and the diffusivity too are the vibrations' alone.", "Wavevectors q are in the reciprocal axes of the conventional cell.", "The remaining notes are on the crystal's structure and ground state.", "In our tests on oxides, the gap in r²SCAN with a U missed measured ones by 0.5 eV on average, and was about as often too wide as too narrow.", "r²SCAN+U can choose the wrong magnetic order, or give one to a crystal that really has none."], "structure": {"cell": {"a": 4.48, "b": 5.483, "c": 4.939, "beta": 89.86}, "sites": [["Ni", "2e", 0, 0.1668, 0.25], ["Mn", "2f", 0.5, 0.6163, 0.25], ["O", "4g", 0.2779, 0.3928, 0.4291], ["F", "4g", 0.2432, 0.1228, 0.9018]], "relaxed_in": "r²SCAN+U (U = 2.4 eV on Ni and 1.7 eV on Mn)", "starting_structure": "a calculated one, made by putting other elements into a structure from the Materials Project or the Crystallography Open Database and relaxing it with the learned potential PET-OMat"}, "values": {"conductivity_W_per_m_K": 16, "conductivity_by_axis_W_per_m_K": {"a": 13, "b": 14, "c": 19}, "isotopically_pure_conductivity_W_per_m_K": 16, "conductivity_in_100_nm_grains_W_per_m_K": 10, "conductivity_by_axis_within_one_100_nm_grain_W_per_m_K": {"a": 8.4, "b": 9.1, "c": 12}, "frequency_below_which_heat_is_carried_in_100_nm_grains_cm-1": {"50%": 124, "90%": 278}, "percent_of_heat_by_the_lowest_three_branches_in_100_nm_grains": 65, "lattice_thermal_diffusivity_mm2_per_s": 5.0, "isochoric_heat_capacity_MJ_per_m3_K": 3.12, "heat_carriers": {"median_free_path_nm": 41, "median_speed_km_per_s": 3.6, "median_lifetime_ps": 9.8, "percent_of_heat_capacity_that_carries_half_the_heat": 1.5}, "frequency_below_which_heat_is_carried_cm-1": {"50%": 98, "90%": 240}, "percent_of_heat_by_frequency_cm-1": {"0 to 50": 17, "50 to 100": 34, "100 to 150": 23, "150 to 200": 11, "200 to 250": 5, "250 to 300": 3, "300 to 350": 2, "over 350": 4}, "percent_of_heat_by_branch": {"1": 32, "2": 19, "3": 25, "4": 4, "5": 3, "6": 2, "7 to 36": 15}, "modes_that_carry_the_most_heat": [{"branch": 3, "at": "q = (0, 0, 1/9)", "equivalent_wavevectors": 2, "frequency_cm-1": 58, "speed_km_per_s": 7.6, "lifetime_ps": 50, "percent_of_heat": 3.3}, {"branch": 3, "at": "q = (1/9, 0, 0)", "equivalent_wavevectors": 2, "frequency_cm-1": 52, "speed_km_per_s": 6.1, "lifetime_ps": 51, "percent_of_heat": 2.5}, {"branch": 3, "at": "q = (0, 1/9, 1/9)", "equivalent_wavevectors": 4, "frequency_cm-1": 73, "speed_km_per_s": 7.1, "lifetime_ps": 23, "percent_of_heat": 2.2}, {"branch": 1, "at": "q = (0, 1/9, 1/9)", "equivalent_wavevectors": 4, "frequency_cm-1": 42, "speed_km_per_s": 4.2, "lifetime_ps": 60, "percent_of_heat": 2.0}, {"branch": 1, "at": "q = (1/9, 1/9, 0)", "equivalent_wavevectors": 4, "frequency_cm-1": 34, "speed_km_per_s": 3.2, "lifetime_ps": 93, "percent_of_heat": 1.9}, {"branch": 1, "at": "q = (0, 1/9, 0)", "equivalent_wavevectors": 2, "frequency_cm-1": 25, "speed_km_per_s": 3.7, "lifetime_ps": 130, "percent_of_heat": 1.7}, {"branch": 3, "at": "q = (0, 1/9, 0)", "equivalent_wavevectors": 2, "frequency_cm-1": 47, "speed_km_per_s": 6.9, "lifetime_ps": 37, "percent_of_heat": 1.7}, {"branch": 1, "at": "q = (0, 0, 1/9)", "equivalent_wavevectors": 2, "frequency_cm-1": 28, "speed_km_per_s": 3.8, "lifetime_ps": 88, "percent_of_heat": 1.4}], "heat_capacity_weighted_anharmonic_linewidth_percent_of_frequency": 0.83, "cubic_forces_at_classical_thermal_displacements_percent_of_harmonic": 15, "four_phonon_percent_of_heat_carrying_phonons_scattering": 5, "tunnelling_percent_of_conductivity": 2}, "ground_state": {"method": "r²SCAN+U", "program": "dft", "energy_above_hull_meV_per_atom": 42, "magnetic_order": "antiferromagnetic"}, "notes_on_the_results": {"notes": ["The conductivity would be 5% higher without four-phonon scattering, and unchanged in the relaxation-time approximation.", "Our own correction for the longest sound waves, which phono3py's mesh samples poorly, gives 11% of the conductivity.", "By the fitted force constants, the lowest optical mode at Γ is 161 cm⁻¹, with 55% of its kinetic energy on F, 20% on O and 18% on Ni; and the lowest mode of the waves that double the cell, at q = (0, 1/2, 0), is 94 cm⁻¹, with 44% of its kinetic energy on Mn, 30% on O and 17% on Ni. A mode can be low because its atoms are heavy, so these shares needn't show which atom is held most loosely.", "A separate calculation of its harmonic spectrum, by frozen waves, found no imaginary mode at its own wavevectors."]}, "run_times": {"this_property": ["Drawing of randomly displaced supercells: 2 s on 4 vCPUs (AMD EPYC).", "r²SCAN+U single point, 62 runs (spin-polarised): from 16 s (72 atoms, 4 k-points) to 87 s (120 atoms, 2×2×2 k-mesh) on 16 vCPUs, summing to 44 min.", "PBEsol+U single point (24 atoms, 48 k-points, spin-polarised): 15 s on 4 vCPUs (AMD EPYC).", "PBEsol+U single point (24 atoms, 168 k-points, spin-polarised): 15 s on 16 vCPUs (AMD EPYC).", "PBEsol+U relaxation (24 atoms, 48 k-points, spin-polarised, 6 steps): 14 s on 16 vCPUs (AMD EPYC).", "PBEsol+U single point with band energies, 3 runs (24 atoms, 168 k-points, spin-polarised): from 14 s (bands at 15 k-points) to 33 s (bands at 120 k-points) on 16 vCPUs, summing to 69 s.", "PBEsol+U DFPT permittivity and Born charges with their ground state (24 atoms, 60 k-points, further k-points of its own for the field's response, spin-polarised): 86 s on 16 vCPUs (AMD EPYC).", "phono3py and FourPhonon, phonon Boltzmann transport with three-phonon scattering and randomly sampled four-phonon processes, after a fit of force constants to given forces (12 atoms, 729 three-phonon q-points): 5.6 min on 16 vCPUs (AMD EPYC).", "Together these used 14 vCPU-hours."]}}